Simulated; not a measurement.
{"formula": "La2Ni4InSb3", "space_group": "P-4m2", "property": "Bader charges", "method": {"name": "r²SCAN, with Bader's analysis of the density", "program": "our DFT code", "known_error": "In our tests on over 100 crystals, our DFT code's and VASP's mean charges of an element differed by 0.01 e in the median, and by about 0.3 e at most, in perchlorates, where our DFT code's match a calculation with all the electrons."}, "notes": ["Sites are numbered by element in the order of the structure's list, and are given only where an element's atoms differ by 0.05 e or more.", "A Bader charge is not an oxidation state: in a salt it's usually smaller, and in an alloy it also counts how the atoms share the space.", "Our own script averages the atoms' charges, and gives any maximum of the density on a bond between two like atoms of a non-metal or metalloid to those atoms.", "Electrons between the atoms, as in an electride, count as an atom's unless the density has a maximum there.", "The values leave out spin–orbit coupling."], "structure": {"cell": {"a": 4.422, "c": 10.271}, "sites": [["La", "2g", 0, 0.5, 0.2379], ["Ni", "1a", 0, 0, 0], ["Ni", "1b", 0.5, 0.5, 0], ["Ni", "2g", 0, 0.5, 0.6293], ["In", "1c", 0.5, 0.5, 0.5], ["Sb", "1d", 0, 0, 0.5], ["Sb", "2g", 0, 0.5, 0.874]], "relaxed_in": "r²SCAN", "starting_structure": "a calculated one from the Alexandria database"}, "values": {"mean_charges_e": {"La": 1.53, "Ni": -0.45, "In": 0.1, "Sb": -0.46}, "charges_of_unlike_sites_e": {"Ni1": -0.34, "Ni2": -0.33, "Ni3": -0.56, "Sb1": -0.38, "Sb2": -0.5}, "mean_basin_volumes_Å3": {"La": 22.1, "Ni": 15.7, "In": 20.3, "Sb": 24.6}}, "ground_state": {"method": "r²SCAN", "program": "our DFT code", "energy_above_hull_meV_per_atom": 8, "magnetic_order": "none"}, "run_times": {"this_property": ["Our DFT code, r²SCAN single point with Bader charges (10 atoms, 432 k-points): 46 s on 4 vCPUs (AMD EPYC)."]}}